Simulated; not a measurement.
{"formula": "Y4ON3", "space_group": "Pm-3m", "property": "Bader charges", "method": {"name": "r²SCAN, with Bader's analysis of the density", "program": "our DFT code", "known_error": "In our tests on over 100 crystals, our DFT code's and VASP's mean charges of an element differed by 0.01 e in the median, and by about 0.3 e at most, in perchlorates, where our DFT code's match a calculation with all the electrons."}, "notes": ["A Bader charge is not an oxidation state: in a salt it's usually smaller, and in an alloy it also counts how the atoms share the space.", "Our own script averages the atoms' charges, and gives any maximum of the density on a bond between two like atoms of a non-metal or metalloid to those atoms.", "Electrons between the atoms, as in an electride, count as an atom's unless the density has a maximum there."], "values": {"mean_charges_e": {"Y": 1.9, "O": -1.55, "N": -2.01}, "mean_basin_volumes_Å3": {"Y": 13.2, "O": 13.7, "N": 16.2}}, "structure": {"cell": {"a": 4.864}, "sites": [["Y", "1a", 0, 0, 0], ["Y", "3c", 0, 0.5, 0.5], ["O", "1b", 0.5, 0.5, 0.5], ["N", "3d", 0.5, 0, 0]], "relaxed_in": "r²SCAN", "starting_structure": "a calculated one from the Open Quantum Materials Database"}, "ground_state": {"method": "r²SCAN", "program": "our DFT code", "energy_above_hull_meV_per_atom": 14, "magnetic_order": "none"}, "run_times": {"this_property": ["Our DFT code, r²SCAN single point with Bader charges (8 atoms, 686 k-points): 10 s on 4 vCPUs (AMD EPYC)."]}}